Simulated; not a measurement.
{"formula": "Ca2AgGe3", "space_group": "Fddd", "property": "electric field gradients and quadrupole couplings", "method": {"name": "r²SCAN", "program": "dft", "known_error": "In our tests on 74 crystals, 83 quadrupole couplings of various elements lay typically 10% from the measured ones, and within 25% four times in five, though small ones can be far off."}, "notes": ["The gradients are for atoms at rest. Vzz is the tensor's principal value of largest size. A coupling is the size of eQVzz/h, for the isotope's tabulated quadrupole moment Q (Stone, IAEA, INDC(NDS)-0833, 2021). A site's number counts its element's sites in the structure's order."], "caution": "Some of these results are doubtful; see the notes after them.", "structure": {"origin_choice": 2, "cell": {"a": 8.55, "b": 14.81, "c": 17.221}, "sites": [["Ca", "16g", 0.125, 0.125, 0.002], ["Ca", "16g", 0.125, 0.125, 0.4995], ["Ag", "16f", 0.125, 0.2914, 0.125], ["Ge", "16f", 0.125, 0.4606, 0.125], ["Ge", "32h", 0.1196, 0.2933, 0.885]], "relaxed_in": "r²SCAN", "starting_structure": "a guess, made by putting other elements into another crystal's structure, and relaxing or resizing it with learned potentials"}, "values": {"sites": {"Ca1": {"Vzz_1e21_V_per_m2": -0.58, "asymmetry": 0.04, "Vzz_axis": "at 45° to its shortest bond (to Ge)", "isotope": "43Ca", "quadrupole_coupling_size_MHz": 0.568, "highest_NQR_line_MHz": 0.122}, "Ca2": {"Vzz_1e21_V_per_m2": -0.81, "asymmetry": 0.06, "Vzz_axis": "at 40° to its shortest bond (to Ge)", "isotope": "43Ca", "quadrupole_coupling_size_MHz": 0.796, "highest_NQR_line_MHz": 0.171}, "Ag": {"Vzz_1e21_V_per_m2": 12.0, "asymmetry": 0.01}, "Ge1": {"Vzz_1e21_V_per_m2": 5.57, "asymmetry": 0.27, "isotope": "73Ge", "quadrupole_coupling_size_MHz": 26.4, "highest_NQR_line_MHz": 4.38}, "Ge2": {"Vzz_1e21_V_per_m2": 5.24, "asymmetry": 0.88, "isotope": "73Ge", "quadrupole_coupling_size_MHz": 24.8, "highest_NQR_line_MHz": 3.87}}}, "ground_state": {"method": "r²SCAN", "program": "dft", "energy_above_hull_meV_per_atom": 2, "magnetic_order": "none"}, "notes_on_the_results": {"notes": ["At Ag, Ge1 and Ge2, a coarser mesh of k-points may change the gradient by up to a quarter, or by 0.04 × 10²¹ V/m² where it is small.", "Where the asymmetry is near 1, Vzz's sign and axis say little.", "The remaining notes are on the crystal's structure and ground state.", "Learned potentials relaxed some other structures of this formula and put them higher, and DFT didn't calculate them, so one may still be lower."]}, "run_times": {"this_property": ["r²SCAN single point with electric field gradients, 2 runs (24 atoms): 23 s (192 k-points) and 55 s (8×8×8 k-mesh) on 16 vCPUs (Intel Xeon)."]}}